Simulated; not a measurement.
{"material": "amorphous Ti₄₁Sr₃₁Zr₂₈ oxide", "family": "amorphous high-κ oxides", "design": {"base": "Ti", "second": "Zr", "second_percent": 28, "third": "Sr", "third_percent": 31, "fourth": null, "fourth_percent": 0, "nitrogen": 0}, "nominal_atomic_percent": {"O": 62.83, "Sr": 11.52, "Ti": 15.24, "Zr": 10.41}, "method": "One cell of this glass, which learned potentials quenched from the melt and DFT then relaxed. One cell's values scatter about the glass's. Springs kept the hot anions from pairing. So fast a quench leaves more disorder than a real glass has, and the composition may really crystallise or unmix. VASP then calculated the cells in r²SCAN+rVV10 at one k-point, without spin. A cell counts as relaxed if no force is over 0.15 eV/Å. A learned potential proposes how the ions follow a strain or a field, and directions in which it slides are pinned. That can leave one cell's modulus a fifth too high. The moduli are Voigt's averages, an upper bound. Neighbours are counted within 1.32 times the cation's usual distance to its three nearest anions, and their means are over the cations. The mean bond length averages each kind of bond's median. The formation energy is from the elements' crystals and molecules, whose runs had their own cutoff and k-meshes, with no correction. The electrons' responses are plain r²SCAN's. The spectrum is of independent electrons on a finer mesh, with the empty bands raised by HSE06's shift. Tauc's line is fitted where α is 30,000 to 200,000 per cm, and no gap is given where it ends well below the cells' lowest transitions. The index is at 633 nm, from ε∞ in a finite field, with that spectrum's dispersion.", "check_against_measurements": {"summary": "Against measurements on dense films and bulk glasses of oxides and oxynitrides, this method's mean error, and its root-mean-square error in a change, were: density 1% low and 5% (45 cases); Young's modulus 18% low and 21% (29 cases); index 1% high and 3% (34 cases); dielectric constant κ 3% low and 37% (76 cases); Tauc gap 13% low and 23% (31 cases, and 1 with no value). Over amorphous materials of all sorts, they were 1% high and 2% for 50 bond lengths, and 1% high and 13% for 53 coordination numbers. No formation energy or thermal conductivity was compared.", "properties": {"density": {"bar": "met", "least_change_taken_as_resolved": "12%"}, "Young's modulus": {"bar": "missed, with an error in a change of 21% (23% among films), against a bar of 11% and 64% for predicting no change", "least_change_taken_as_resolved": "26%"}, "refractive index": {"bar": "missed, with an error in a change of 4.1% among films, against a bar of 3.5% and 19% for predicting no change", "least_change_taken_as_resolved": "7%"}, "dielectric constant κ": {"bar": "missed, with an error in a change of 37% (45% among films), against a bar of 15% and 90% for predicting no change", "least_change_taken_as_resolved": "57%"}, "Tauc gap": {"bar": "missed, with an error in a change of 23%, against a bar of 9% and 39% for predicting no change", "least_change_taken_as_resolved": "26%"}, "mean bond length": {"bar": "missed, with an error in a change of 2.7% among films, against a bar of 2% and 22% for predicting no change", "least_change_taken_as_resolved": "4%"}, "mean coordination number": {"bar": "missed, with an error in a change of 13% (15% among films), against a bar of 10% and 69% for predicting no change", "least_change_taken_as_resolved": "17%"}}}, "atoms_in_the_cell": {"O": 64, "Sr": 12, "Ti": 15, "Zr": 11}, "density_g_per_cm3": 4.584, "youngs_modulus_gpa": 95.659, "mean_coordination": 6.342, "mean_bond_length_angstrom": 2.233, "formation_energy_ev_per_atom": -3.466, "static_dielectric_constant": 20.173, "refractive_index": 2.077, "tauc_gap_ev": 4.769, "bulk_modulus_gpa": 85.693, "shear_modulus_gpa": 36.401, "electronic_dielectric_constant": 4.143, "hse06_gap_between_levels_at_gamma_ev": 4.683, "failures": [], "structure_from_the_learned_potential": {"cubic_cell_side_angstrom": 11.13, "positions_angstrom": {"O": [[3.353, 5.333, 3.504], [1.821, 7.397, 0.751], [2.875, 6.425, 6.004], [0.421, 8.909, 10.647], [1.554, 10.984, 10.196], [0.252, 8.011, 5.124], [5.793, 0.852, 9.849], [2.851, 7.919, 3.953], [0.011, 6.161, 10.48], [4.014, 0.775, 5.227], [2.779, 5.905, 9.583], [6.162, 2.836, 6.532], [1.453, 10.777, 4.763], [0.651, 5.337, 5.51], [5.261, 7.17, 3.18], [8.761, 4.374, 7.742], [10.016, 10.547, 5.856], [5.771, 7.799, 9.865], [1.988, 10.656, 7.757], [10.325, 10.011, 3.048], [5.605, 5.246, 5.195], [4.677, 2.234, 1.14], [3.976, 8.784, 1.316], [7.62, 2.32, 4.33], [10.287, 2.649, 5.564], [6.731, 9.969, 0.561], [4.917, 3.133, 3.742], [9.979, 5.119, 1.834], [4.352, 1.786, 7.764], [9.835, 10.786, 0.552], [7.009, 7.227, 1.155], [1.245, 4.487, 8.123], [7.532, 9.131, 3.314], [2.214, 2.487, 2.601], [6.795, 4.112, 11.126], [4.714, 10.349, 8.162], [10.287, 10.455, 8.524], [8.958, 7.964, 8.024], [6.852, 2.781, 9.018], [9.954, 2.329, 2.063], [5.981, 5.334, 8.679], [10.098, 7.839, 1.48], [9.337, 3.332, 10.439], [1.495, 10.335, 1.599], [4.376, 3.478, 9.872], [2.009, 2.229, 9.307], [4.409, 5.592, 1.01], [5.276, 7.938, 5.862], [7.455, 1.805, 0.82], [2.122, 3.943, 0.361], [8.117, 4.767, 5.13], [8.286, 1.204, 7.398], [3.877, 4.323, 7.21], [5.193, 9.885, 3.734], [1.068, 6.221, 2.833], [8.126, 5.961, 10.082], [2.173, 3.042, 5.677], [2.912, 8.601, 9.737], [0.918, 7.913, 8.318], [8.012, 8.312, 5.633], [7.361, 10.195, 8.82], [3.88, 10.772, 10.872], [7.307, 4.537, 2.551], [6.766, 10.543, 6.159]], "Sr": [[4.168, 7.14, 8.099], [7.288, 6.342, 6.818], [8.439, 6.764, 3.223], [10.537, 6.152, 7.58], [8.688, 8.271, 10.422], [0.608, 1.234, 6.678], [8.719, 0.876, 9.907], [3.378, 9.735, 5.898], [0.82, 1.764, 0.572], [3.387, 0.289, 2.925], [8.388, 0.408, 2.697], [0.286, 3.628, 3.704]], "Ti": [[11.118, 9.811, 4.661], [2.515, 9.528, 0.145], [6.491, 9.196, 4.97], [5.956, 2.348, 11.006], [0.741, 9.75, 8.925], [2.088, 4.644, 6.58], [6.743, 3.909, 4.119], [2.542, 3.967, 9.766], [10.908, 9.643, 1.308], [4.482, 6.514, 4.719], [5.292, 3.698, 8.247], [8.088, 4.266, 9.458], [1.508, 7.154, 9.949], [0.004, 6.378, 1.204], [1.463, 6.793, 4.589]], "Zr": [[8.515, 2.885, 6.185], [3.254, 6.955, 2.115], [8.64, 9.702, 7.166], [6.093, 6.071, 10.974], [4.211, 2.588, 5.621], [5.611, 9.82, 10.011], [3.657, 3.708, 2.1], [8.659, 3.547, 1.272], [3.215, 0.561, 9.067], [6.245, 0.818, 7.707], [5.976, 8.848, 2.064]]}}, "structure_relaxed_by_dft": {"cubic_cell_side_angstrom": 11.121, "positions_angstrom": {"O": [[3.343, 5.326, 3.502], [1.819, 7.36, 0.74], [2.864, 6.425, 6.002], [0.431, 8.9, 10.635], [1.551, 10.968, 10.173], [0.253, 8.04, 5.146], [5.853, 0.832, 9.835], [2.861, 7.914, 3.968], [11.121, 6.161, 10.451], [4.052, 0.79, 5.251], [2.752, 5.888, 9.555], [6.158, 2.84, 6.542], [1.464, 10.8, 4.745], [0.637, 5.353, 5.528], [5.254, 7.159, 3.181], [8.725, 4.368, 7.731], [10.012, 10.568, 5.848], [5.77, 7.773, 9.869], [1.966, 10.651, 7.732], [10.323, 10.001, 3.049], [5.587, 5.223, 5.195], [4.658, 2.211, 1.133], [3.976, 8.786, 1.315], [7.618, 2.334, 4.322], [10.27, 2.65, 5.552], [6.736, 9.929, 0.529], [4.928, 3.137, 3.721], [9.983, 5.113, 1.831], [4.342, 1.807, 7.77], [9.854, 10.803, 0.558], [7.024, 7.207, 1.165], [1.227, 4.436, 8.103], [7.532, 9.141, 3.294], [2.205, 2.5, 2.597], [6.789, 4.09, 0.009], [4.69, 10.346, 8.141], [10.241, 10.43, 8.535], [8.947, 7.936, 8.0], [6.829, 2.785, 9.032], [9.956, 2.334, 2.083], [5.962, 5.33, 8.705], [10.098, 7.828, 1.462], [9.334, 3.298, 10.424], [1.506, 10.317, 1.589], [4.352, 3.462, 9.876], [1.981, 2.226, 9.298], [4.39, 5.599, 1.011], [5.269, 7.919, 5.872], [7.448, 1.8, 0.853], [2.105, 3.953, 0.364], [8.12, 4.785, 5.117], [8.262, 1.199, 7.396], [3.874, 4.337, 7.213], [5.189, 9.871, 3.731], [1.05, 6.259, 2.855], [8.133, 5.933, 10.094], [2.187, 3.057, 5.645], [2.933, 8.583, 9.739], [0.914, 7.918, 8.311], [8.009, 8.288, 5.6], [7.338, 10.142, 8.781], [3.888, 10.781, 10.833], [7.327, 4.559, 2.536], [6.765, 10.523, 6.141]], "Sr": [[4.171, 7.1, 8.099], [7.275, 6.336, 6.815], [8.481, 6.784, 3.229], [10.526, 6.105, 7.642], [8.677, 8.249, 10.41], [0.647, 1.28, 6.652], [8.666, 0.848, 9.913], [3.383, 9.733, 5.892], [0.803, 1.761, 0.568], [3.395, 0.308, 2.934], [8.402, 0.427, 2.744], [0.279, 3.654, 3.702]], "Ti": [[11.118, 9.827, 4.663], [2.531, 9.526, 0.14], [6.478, 9.176, 4.959], [5.956, 2.321, 11.004], [0.721, 9.746, 8.906], [2.085, 4.644, 6.571], [6.754, 3.934, 4.098], [2.524, 3.957, 9.753], [10.907, 9.635, 1.306], [4.473, 6.507, 4.721], [5.282, 3.688, 8.258], [8.08, 4.249, 9.453], [1.503, 7.154, 9.939], [0.013, 6.37, 1.19], [1.447, 6.809, 4.609]], "Zr": [[8.493, 2.883, 6.177], [3.244, 6.959, 2.128], [8.631, 9.686, 7.144], [6.093, 6.048, 10.978], [4.232, 2.624, 5.608], [5.598, 9.795, 9.978], [3.656, 3.711, 2.088], [8.663, 3.547, 1.267], [3.191, 0.558, 9.04], [6.221, 0.807, 7.674], [5.989, 8.825, 2.051]]}}, "run_times": ["melt and quench on the learned potential PET-MAD-S 1.6 (with VASP's single points, to correct its pressure), 6 runs (97 to 102 atoms): 7,064 to 11,314 s each on 4 vCPUs (AMD EPYC).", "r²SCAN+rVV10 relaxation in VASP, 6 runs (97 to 102 atoms): 331 to 3,085 s each on 16 vCPUs (AMD EPYC, Intel Xeon).", "r²SCAN response to a field in VASP, 4 runs (97 to 102 atoms): 992 to 2,251 s each on 16 vCPUs (AMD EPYC, Intel Xeon).", "r²SCAN+rVV10 force constants in VASP, 4 runs (97 to 102 atoms): 685 to 1,008 s each on 16 vCPUs (AMD EPYC, Intel Xeon).", "r²SCAN+rVV10 elastic constants in VASP, 6 runs (97 to 102 atoms): 1,015 to 1,769 s each on 16 vCPUs (AMD EPYC, Intel Xeon).", "HSE06 levels in VASP, 4 runs (97 to 102 atoms): 234 to 535 s each on 16 vCPUs (AMD EPYC, Intel Xeon).", "r²SCAN optical spectrum in VASP, 4 runs (97 to 102 atoms): 687 to 1,266 s each on 16 vCPUs (AMD EPYC, Intel Xeon)."]}